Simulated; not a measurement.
{"formula": "ZnIn2Te3S", "space_group": "P1", "property": "infrared spectrum", "method": {"name": "r²SCAN+rVV10, from the harmonic vibrations at Γ and the Born charges, with the response to a field in r²SCAN", "program": "dft", "known_error": "In our tests of r²SCAN on 200 measured infrared and Raman lines of 41 crystals, half of the frequencies were within 1.6% and nine in ten within 7%, soft ones worst, but no intensity was compared with a measurement."}, "notes": ["By symmetry, the optical modes are 18A, seen in both Raman and infrared spectra.", "Only a few kinds of bond are examined in naming a mode's motion, so it may also stretch others.", "The lines are at their harmonic, transverse frequencies. Stability away from Γ wasn't calculated. Intensities are areas, averaged over directions and for a mole of the formula as it's written. A relative one has the largest as 100. Only the main shares of the kinetic energy are given.", "The values leave out spin–orbit coupling.", "The remaining notes are on the crystal's structure and ground state.", "The gap in r²SCAN+rVV10 is typically 20 to 30% too narrow, by our tests.", "With spin–orbit coupling a gap in r²SCAN+rVV10 is usually too narrow, so it needn't be nearer the real one than the gap without."], "caution": "Some of these results are doubtful; see the notes after them.", "structure": {"cell": {"a": 5.999, "b": 6.02, "c": 7.331, "alpha": 65.91, "beta": 65.92, "gamma": 89.04}, "sites": [["Zn", "1a", 0, 0, 0], ["In", "1a", 0.5282, 0.4681, 0.0057], ["In", "1a", 0.7731, 0.2366, 0.5255], ["Te", "1a", 0.1465, 0.055, 0.2764], ["Te", "1a", 0.3651, 0.8526, 0.7408], ["Te", "1a", 0.611, 0.6349, 0.2794], ["S", "1a", 0.9005, 0.3481, 0.7685]], "relaxed_in": "r²SCAN+rVV10", "starting_structure": "a calculated one from the Open Quantum Materials Database"}, "values": {"infrared_active_lines": 18, "strongest_line_cm-1": 288, "its_intensity_km_per_mol": 379, "total_intensity_km_per_mol": 1472, "highest_polar_longitudinal_frequency_cm-1": 307, "lines": [{"frequency_cm-1": 55, "symmetry": "A", "relative_intensity": 0, "raman_active": true, "kinetic_energy": "Te 50%, In 36%"}, {"frequency_cm-1": 58, "symmetry": "A", "relative_intensity": 0, "raman_active": true, "kinetic_energy": "Te 48%, In 42%"}, {"frequency_cm-1": 65, "symmetry": "A", "relative_intensity": 0, "raman_active": true, "kinetic_energy": "Te 49%, In 30%, Zn 20%"}, {"frequency_cm-1": 71, "symmetry": "A", "relative_intensity": 0, "raman_active": true, "kinetic_energy": "Te 50%, In 29%, Zn 19%"}, {"frequency_cm-1": 79, "symmetry": "A", "relative_intensity": 0, "raman_active": true, "kinetic_energy": "Te 45%, In 31%, Zn 18%"}, {"frequency_cm-1": 90, "symmetry": "A", "relative_intensity": 9, "raman_active": true, "kinetic_energy": "Te 60%, In 32%"}, {"frequency_cm-1": 126, "symmetry": "A", "relative_intensity": 4, "raman_active": true, "kinetic_energy": "Te 40%, S 26%, In 19%"}, {"frequency_cm-1": 143, "symmetry": "A", "relative_intensity": 9, "raman_active": true, "kinetic_energy": "Te 74%"}, {"frequency_cm-1": 151, "symmetry": "A", "relative_intensity": 0, "raman_active": true, "kinetic_energy": "Te 76%, In 15%"}, {"frequency_cm-1": 160, "symmetry": "A", "relative_intensity": 42, "raman_active": true, "kinetic_energy": "Zn 53%, Te 33%"}, {"frequency_cm-1": 161, "symmetry": "A", "relative_intensity": 19, "raman_active": true, "kinetic_energy": "Te 49%, In 36%"}, {"frequency_cm-1": 168, "symmetry": "A", "relative_intensity": 33, "raman_active": true, "kinetic_energy": "In 52%, Te 45%"}, {"frequency_cm-1": 170, "symmetry": "A", "relative_intensity": 30, "raman_active": true, "kinetic_energy": "Te 49%, Zn 32%, In 18%"}, {"frequency_cm-1": 173, "symmetry": "A", "relative_intensity": 17, "raman_active": true, "kinetic_energy": "In 43%, Zn 28%, Te 26%"}, {"frequency_cm-1": 178, "symmetry": "A", "relative_intensity": 17, "raman_active": true, "kinetic_energy": "In 57%, Te 41%"}, {"frequency_cm-1": 224, "symmetry": "A", "relative_intensity": 19, "raman_active": true, "kinetic_energy": "S 55%, Zn 22%, In 22%"}, {"frequency_cm-1": 284, "symmetry": "A", "relative_intensity": 85, "raman_active": true, "kinetic_energy": "S 85%", "motion": "stretches Zn–S"}, {"frequency_cm-1": 288, "symmetry": "A", "relative_intensity": 100, "raman_active": true, "kinetic_energy": "S 88%"}]}, "ground_state": {"method": "r²SCAN+rVV10", "program": "dft", "energy_above_hull_meV_per_atom": 42, "magnetic_order": "none"}, "notes_on_the_results": {"notes": ["The second strongest line, at 284 cm⁻¹, is 85% as strong as the strongest, so a small error could make them change places.", "The Born charges, as means over directions and each element's atoms, are 2.09 for Zn, 2.79 for In, −1.71 for Te and −2.55 for S. A line's dipole needn't follow from the mean Born charges, since their principal values run from −2.27 to −0.72 for Te and from −3.19 to −1.59 for S."]}, "run_times": {"this_property": ["r²SCAN+rVV10 finite-difference Γ-point phonons with their ground state (7 atoms, 150 k-points): 3.5 min on 16 vCPUs (Intel Xeon).", "r²SCAN DFPT permittivity and Born charges with their ground state (7 atoms, 150 k-points, 448-point k-mesh for the density and further k-points of its own for the field's response): 2.1 min on 16 vCPUs (AMD EPYC).", "Together these used 91 vCPU-minutes."]}}